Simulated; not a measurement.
{"formula": "MgP8N14", "space_group": "Cmcm", "property": "spin–orbit splittings at the band edges", "method": {"name": "r²SCAN with spin–orbit coupling", "program": "dft", "known_error": "In our tests on 11 semiconductors with no atom heavier than tellurium, r²SCAN's split-off energies were typically 5% under the measured ones (in Carrier and Wei, arXiv:cond-mat/0403409), while its gaps are usually too narrow, and its spin splittings have had only one test against measurement (Sakano et al., arXiv:1205.3005)."}, "notes": ["The bands, and so the gap, were made self-consistent with spin–orbit coupling, with no atom moved.", "The crystal has an inversion, which with time reversal keeps every level twofold, so no band's spins are split.", "Coordinates of k are in the reciprocal axes of the conventional cell.", "The remaining notes are on the crystal's structure and ground state.", "The gap in r²SCAN is typically 20 to 30% too narrow, by our tests."], "structure": {"cell": {"a": 8.415, "b": 5.039, "c": 23.232}, "sites": [["Mg", "4a", 0, 0, 0], ["P", "16h", 0.1676, 0.1616, 0.1865], ["P", "16h", 0.1716, 0.4746, 0.0803], ["N", "8f", 0, 0.0494, 0.1702], ["N", "8f", 0, 0.4027, 0.5646], ["N", "8g", 0.2158, 0.2065, 0.25], ["N", "16h", 0.1889, 0.1717, 0.0574], ["N", "16h", 0.2012, 0.4535, 0.1534]], "relaxed_in": "r²SCAN", "starting_structure": "a calculated one from the Open Quantum Materials Database"}, "values": {"r²SCAN_gap_without_the_coupling_eV": 4.42, "r²SCAN_gap_with_the_coupling_eV": 4.42, "valence_top_at": "near k = (0.5, 0, 0.5)", "conduction_bottom_at": "Γ", "valence_spin_splitting_meV": 0, "valence_spin_splitting_coefficient_α_eV_Å": 0, "conduction_spin_splitting_meV": 0, "conduction_spin_splitting_coefficient_α_eV_Å": 0}, "ground_state": {"method": "r²SCAN", "program": "dft", "energy_above_hull_meV_per_atom": 0, "magnetic_order": "none"}, "notes_on_the_results": {"notes": ["Without the coupling, neither edge is a threefold level that lies clear of the other bands, so no split-off energy is given."]}, "run_times": {"this_property": ["r²SCAN+SOC single point with band energies (46 atoms, 25 k-points, with a search for the band edges over many further k-points): 34 s on 16 vCPUs (AMD EPYC)."]}}